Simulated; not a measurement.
{"formula": "Y3RhAg", "space_group": "C2/m", "property": "plasma frequency and Fermi velocity", "method": {"name": "r²SCAN", "program": "The DFT code and BoltzTraP2 26.3.1", "known_error": "In our tests on 28 metals, its plasma frequencies missed the measured ones by 13% in the median and were mostly too high, most of all in the magnets Fe and FeSn, at 1.7 and 2.6 times the measured."}, "notes": ["BoltzTraP2 interpolated the bands from 1898 irreducible k-points. The sums over the Fermi surface are at 300 K, without spin–orbit coupling. The plasma frequency is Drude's, unscreened. All electrons are taken to have one mean free path λ, which isn't calculated. Correlations that make electrons heavier are left out."], "values": {"plasma_frequency_eV": 2.51, "rms_fermi_velocity_1e5_m_per_s": 2.76, "resistivity_times_mean_free_path_1e-16_ohm_m2": 23.0, "lowest_plasma_frequency_eV": 2.26, "highest_plasma_frequency_eV": 2.63, "resistivity_times_mean_free_path_along_best_axis_1e-16_ohm_m2": 21.0, "resistivity_times_mean_free_path_along_worst_axis_1e-16_ohm_m2": 28.3}, "structure": {"cell": {"a": 6.36, "b": 15.793, "c": 5.615, "beta": 119.14}, "sites": [["Y", "4g", 0, 0.193, 0], ["Y", "8j", 0.1885, 0.3926, 0.3629], ["Rh", "4h", 0, 0.2485, 0.5], ["Ag", "4i", 0.2287, 0, 0.0531]], "relaxed_in": "r²SCAN", "starting_structure": "a calculated one from the Alexandria database"}, "ground_state": {"method": "r²SCAN", "program": "dft", "energy_above_hull_meV_per_atom": 64, "magnetic_order": "none"}, "notes_on_the_results": {"notes": ["The plasma frequency is 2.63 eV along b, 2.61 at 8° from c and 2.26 at 8° from the normal to the bc plane, with a root mean square of 2.51. On their own k-mesh, these sums have 0.78 states per eV and atom at the Fermi level.", "The resistivity times λ is 21.0 × 10⁻¹⁶ Ω m² along b, 21.2 at 4° from c and 28.3 at 4° from the normal to the bc plane, with a harmonic mean of 23.0."]}, "run_times": {"this_property": ["r²SCAN single point with band energies, 8 runs (10 atoms, 192 k-points): from 11 s (bands at 99 k-points) to 29 s (bands at 949 k-points) on 16 vCPUs (AMD EPYC), summing to 2.8 min.", "BoltzTraP2, band interpolation and Boltzmann transport, 4 runs (10 atoms, 7 bands): from 3 s (99 irreducible k-points) to 15 s (1,898 irreducible k-points) on 4 vCPUs (Intel Xeon), summing to 25 s.", "Together these used 46 vCPU-minutes."]}}